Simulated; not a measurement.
{"formula": "Y6SnSi2", "space_group": "Immm", "property": "Bader charges", "method": {"name": "r²SCAN, with Bader's analysis of the density", "program": "our DFT code", "known_error": "In our tests on over 100 crystals, our DFT code's and VASP's mean charges of an element differed by 0.01 e in the median, and by about 0.3 e at most, in perchlorates, where our DFT code's match a calculation with all the electrons."}, "notes": ["Sites are numbered by element in the order of the structure's list, and are given only where an element's atoms differ by 0.05 e or more.", "A Bader charge is not an oxidation state: in a salt it's usually smaller, and in an alloy it also counts how the atoms share the space.", "Our own script averages the atoms' charges, and gives any maximum of the density on a bond between two like atoms of a non-metal or metalloid to those atoms.", "Electrons between the atoms, as in an electride, count as an atom's unless the density has a maximum there.", "The values leave out spin–orbit coupling."], "caution": "The crystal's structure or ground state is in some doubt; see the notes after the results.", "structure": {"cell": {"a": 9.501, "b": 9.692, "c": 10.346}, "sites": [["Y", "8l", 0, 0.2043, 0.2395], ["Y", "8m", 0.2965, 0, 0.321], ["Y", "8n", 0.2776, 0.1845, 0], ["Sn", "2a", 0, 0, 0], ["Sn", "2c", 0.5, 0.5, 0], ["Si", "4g", 0, 0.372, 0], ["Si", "4j", 0.5, 0, 0.1153]], "relaxed_in": "r²SCAN", "starting_structure": "a calculated one from the Alexandria database"}, "values": {"mean_charges_e": {"Y": 1.09, "Sn": -2.49, "Si": -2.03}, "charges_of_unlike_sites_e": {"Y1": 0.8, "Y2": 1.23, "Y3": 1.24, "Sn1": -2.43, "Sn2": -2.55, "Si1": -2.0, "Si2": -2.06}, "mean_basin_volumes_Å3": {"Y": 22.0, "Sn": 46.0, "Si": 30.2}}, "ground_state": {"method": "r²SCAN", "program": "our DFT code", "energy_above_hull_meV_per_atom": 46, "magnetic_order": "ferrimagnetic", "kind_of_order_is_decided_in_this_method": false}, "notes_on_the_results": {"notes": ["The remaining notes are on the crystal's structure and ground state.", "The magnetic order is undecided, since the lowest states are too close to rank with confidence. DFT often gives a metal weak moments that the real one lacks, so this one's may not be real."]}, "run_times": {"this_property": ["Our DFT code, r²SCAN single point with Bader charges, 2 runs (36 atoms, 108 k-points, spin-polarised): 4.8 to 14 min each on 16 vCPUs (AMD EPYC)."]}}